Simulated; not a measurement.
{"formula": "Y2Ru3", "space_group": "Cmce", "property": "optical response and colour of a metal", "method": {"name": "r²SCAN", "program": "dft", "known_error": "In our tests on 21 metals, its reflectance near 633 nm missed the measured one by 4 percentage points in the median, but by 19 to 28 in copper, TiN and AuAl₂, and in an earlier test by 38 in VN."}, "notes": ["The spectrum is that of independent particles, without local fields or spin–orbit coupling. The free electrons' damping isn't calculated, but taken as 0.1 eV. The transitions between bands are smeared by 0.1 eV, and their lifetimes, which would smooth peaks and dips, are left out.", "A reflectance is a flat surface's at normal incidence, and the colour is that of its mirror reflection in daylight. They and ε are means over polarisations. The film is free-standing and has that mean ε, and the sunlight is AM1.5G. The sphere is far smaller than the wavelength, and a value for a range is a mean over photon energy. The dip is the lowest clear local minimum from 390 to 750 nm, and its place is only rough.", "The lowest plasmon is taken as the first energy at which ε₁ rises through zero with an ε₂ under 2, or under 5 if that zero is sharp. The strongest peak of energy loss can lie far higher. Over 8 eV ε₁ often grazes zero, so the plasmon can be many eV wide, and another zero could have counted. Its energy hasn't been tested against measurement."], "values": {"unscreened_plasma_energy_of_free_electrons_eV": 2.76, "least_unscreened_plasma_energy_over_polarisations_eV": 1.09, "polarisation_of_plasmon_and_onset": "along a", "lowest_plasmon_eV": 9.82, "interband_onset_eV": null, "reflectance_percent": {"450 nm": 58, "550 nm": 56, "633 nm": 56, "650 nm": 57}, "permittivity_at_633_nm": {"ε1": 2.7, "ε2": 24}, "dip_in_reflectance": {"wavelength_nm": 580, "reflectance_percent": 55}, "interband_ε2": {"0.5 eV": 90, "0.75 eV": 52, "1 eV": 42, "1.25 eV": 33, "1.5 eV": 28, "2 eV": 24, "3 eV": 21, "5 eV": 7.6}, "colour_CIELAB": {"L*": 80, "a*": 1, "b*": -2, "C*": 2}, "sunlight_absorbed_by_an_opaque_piece_percent": 39, "daylight_through_a_10_nm_film_percent": 18, "width_of_hyperbolic_range_eV": 0.0, "absorption_of_a_small_sphere_in_water_um2_per_um3": {"400 to 700 nm": 10, "700 to 1350 nm": 3.8}, "mean_interband_ε2_from_800_to_2500_nm": 45}, "structure": {"cell": {"a": 5.868, "b": 9.54, "c": 7.139}, "sites": [["Y", "8f", 0, 0.1673, 0.4016], ["Ru", "4a", 0, 0, 0], ["Ru", "8e", 0.25, 0.4209, 0.25]], "relaxed_in": "r²SCAN", "starting_structure": "a calculated one from the Alexandria database"}, "ground_state": {"method": "r²SCAN", "program": "dft", "energy_above_hull_meV_per_atom": 61, "magnetic_order": "none"}, "notes_on_the_results": {"notes": ["The free electrons' plasma energy is 2.76 eV (3.4 along a, 1.1 along b and 3.1 along c). The plasmon is given for light polarised along a, where the crystal conducts best. That polarisation's ε₁ first rises through zero at 1.43 eV, but with an ε₂ of 31 that is too damped to count as a plasmon. The lowest zero that is sharp, or has little loss, is the plasmon at 9.82 eV.", "For light polarised along a, the ε₂ of the transitions between bands is already over 1 at 0.3 eV, the lowest energy that is looked at, so no onset is given. A clear window, in which it stays under 1 just above the plasmon, is looked for only where the plasmon lies under 5 eV.", "At 633 nm, by axis, ε is −2.6 + 24i along a, 15 + 22i along b and −3.9 + 25i along c. Depending on the polarisation, it reflects 59% along a, 50% along b and 60% along c, a contrast of 10 points.", "The absorption of a small sphere of it in water has no strong, clear peak between 0.5 and 5 eV, but rises to 72 μm² per μm³ by 5 eV. The sphere's plasmon needs ε₁ near −3.5 and a small ε₂.", "From 0.3 eV, the lowest energy that is looked at, to 3.11 eV, ε₁ is negative for one polarisation and positive for another. But to count as hyperbolic it has to be larger in size than ε₂ in both, and no such range is 0.05 eV wide. Within that stretch it comes nearest at 0.60 eV, where ε is −69 + 75i along a, 29 + 19i along b and −31 + 110i along c."]}, "run_times": {"this_property": ["r²SCAN single point with independent-particle optics (10 atoms, 320 k-points, 80-point k-mesh for the optics, 179 bands, k·p interpolation between the k-points): 1.9 min on 4 vCPUs (AMD EPYC)."]}}